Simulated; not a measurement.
{"formula": "CuSbS2", "space_group": "Pnma", "property": "dielectric response", "method": {"name": "r²SCAN perturbation theory for the field, and r²SCAN+rVV10 finite displacements for the vibrations, at 0 K", "program": "dft", "known_error": "In our tests against measurements, in r²SCAN, electronic permittivities over 5, in transition metals' compounds, were typically 16% too high (12 crystals), and static ones from 20 to 40 were 16% off (20, mostly measured at room temperature)."}, "notes": ["In our tests on crystals that have gaps under 1.5 eV and no Pb or Bi, the electronic permittivity was up to 40% off.", "Our six compounds of Cu had electronic permittivities 15 to 38% too high.", "The indices and the reflectance, at normal incidence, hold well below the gap and above the vibrations, and the polarisability is by Clausius and Mossotti's relation. A single permittivity is a mean over directions, and the single index and the reflectance follow from the mean electronic permittivity. The principal indices are listed lowest first, and the birefringence is their spread.", "Tensors have x along a and y in the plane of a and b, and a Born tensor is that of the atom at its site's listed position, with a row for each direction of the field. An element's sites are numbered in the structure's order.", "The listed frequencies are harmonic, at Γ and transverse, with each degenerate set given once. Stability away from Γ wasn't calculated.", "The values leave out spin–orbit coupling.", "The remaining notes are on the crystal's structure and ground state.", "r²SCAN+rVV10 puts Cu's and Ag's filled d levels too high, so such a compound's gap is typically 0.6 to 1.1 eV too narrow, and can close."], "caution": "Some of these results are doubtful; see the notes after them.", "structure": {"cell": {"a": 6.045, "b": 3.772, "c": 14.41}, "sites": [["Cu", "4c", 0.2458, 0.25, 0.1736], ["Sb", "4c", 0.2738, 0.25, 0.9364], ["S", "4c", 0.1216, 0.25, 0.3224], ["S", "4c", 0.378, 0.25, 0.5986]], "relaxed_in": "r²SCAN+rVV10", "starting_structure": "a measured one from the Crystallography Open Database"}, "values": {"static_permittivity": 23.0, "electronic_permittivity": 12.3, "ionic_permittivity": 10.7, "refractive_index": 3.51, "principal_refractive_indices": [3.426, 3.491, 3.605], "birefringence": 0.179, "reflectance_below_the_gap": 0.31, "electronic_polarisability_Å3_per_formula_unit": 15.5, "static_permittivity_tensor": [[14.6, 0, 0], [0, 37.4, 0], [0, 0, 17.0]], "electronic_permittivity_tensor": [[11.7, 0, 0], [0, 13.0, 0], [0, 0, 12.2]], "born_charges_e": [{"site": "Cu", "mean": 0.62, "tensor": [[0.56, 0, -0.16], [0, 0.76, 0], [0.38, 0, 0.54]]}, {"site": "Sb", "mean": 3.57, "tensor": [[3.08, 0, -0.68], [0, 4.97, 0], [-1.25, 0, 2.67]]}, {"site": "S1", "mean": -1.88, "tensor": [[-0.97, 0, -0.38], [0, -3.54, 0], [-0.45, 0, -1.11]]}, {"site": "S2", "mean": -2.32, "tensor": [[-2.67, 0, -0.07], [0, -2.19, 0], [-0.56, 0, -2.1]]}], "infrared_active_frequencies_cm-1": [46, 62, 91, 110, 133, 134, 145, 173, 186, 204, 253, 254, 283, 318, 323, 331, 347], "permittivity_that_each_adds": [0.01, 5.0, 0.05, 0.0, 0.08, 0.0, 0.02, 1.37, 0.15, 3.13, 0.37, 0.01, 0.02, 0.09, 0.36, 0.01, 0.01], "other_optical_frequencies_cm-1": [33, 37, 43, 52, 60, 65, 66, 72, 72, 78, 106, 131, 145, 150, 173, 175, 210, 211, 231, 244, 258, 260, 262, 287, 313, 329, 335, 340], "highest_polar_longitudinal_frequency_cm-1": 348}, "measured": ["Measured on CuSbS2 (orthorhombic chalcostibite, Pnma): highest zone-centre phonon 332 cm⁻¹ (film, Raman spectroscopy).", "Measured: static permittivity 100 (295 K, at 10 GHz, along chain axis)."], "ground_state": {"method": "r²SCAN+rVV10", "program": "dft", "energy_above_hull_meV_per_atom": 2, "magnetic_order": "none"}, "notes_on_the_results": {"notes": ["Light that passes straight through the layers has indices of 3.426 and 3.605, which differ by 0.179. The least direct gap is only 1.04 eV in r²SCAN, whose gaps are usually too narrow, so the electronic permittivity and the figures that follow from it may be too large. In our tests r²SCAN's ε∞ was 7% above measurement in GaAs, but 29% in Cu₂O, whose band edge has d states.", "For a field straight across the layers the static permittivity is 17.0. Of the 10.7 that the ions add to the mean permittivity, 5.00 comes from the vibration at 62 cm⁻¹ (kinetic energy 47% Cu, 40% Sb and 12% S), 3.13 from that at 204 cm⁻¹ (74% S and 16% Cu) and 1.37 from that at 173 cm⁻¹ (77% S and 22% Sb). The polar vibrations' mean frequency, weighted by what each adds and taken over inverse squares, is 86 cm⁻¹.", "The lowest optical vibration's kinetic energy is 79% Sb and 15% S, and the highest one's 88% S and 11% Sb.", "The structure's symmetry forbids piezoelectricity.", "The remaining notes are on the crystal's structure and ground state.", "Learned potentials relaxed some other structures of this formula and put them higher, and DFT didn't calculate them, so one may still be lower."]}, "run_times": {"this_property": ["r²SCAN+rVV10 finite-difference Γ-point phonons with their ground state (16 atoms, 80 k-points): 2.3 min on 16 vCPUs (AMD EPYC).", "r²SCAN DFPT permittivity and Born charges with their ground state (16 atoms, 80 k-points, further k-points of its own for the field's response): 79 s on 16 vCPUs (AMD EPYC).", "Together these used 58 vCPU-minutes."]}}